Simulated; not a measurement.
{"formula": "Na3PaGe2Te6", "space_group": "C2/m", "property": "electric field gradients and quadrupole couplings", "method": {"name": "r²SCAN+rVV10", "program": "dft", "known_error": "In our tests on 74 crystals, 83 quadrupole couplings of various elements lay typically 10% from the measured ones, and within 25% four times in five, though small ones can be far off."}, "notes": ["The gradients are for atoms at rest. Vzz is the tensor's principal value of largest size. A coupling is the size of eQVzz/h, for the isotope's tabulated quadrupole moment Q (Stone, IAEA, INDC(NDS)-0833, 2021). A site's number counts its element's sites in the structure's order. The gradients are calculated with harder PAW data than usual, which can change the gradients at elements other than Pa by about a tenth.", "Spin–orbit coupling is left out, which can move the gradients at and beside Pa and Te. In our tests it moved some heavy elements' by next to nothing, and Bi's in Bi₂Se₃ by over half.", "The remaining notes are on the crystal's structure and ground state.", "Few compounds of Pa have been made, so a missing competing phase is likelier than usual.", "Without spin–orbit coupling, a narrow gap in r²SCAN+rVV10 of a compound of Sb, Te, Hg or Tl can be too wide as well as too narrow.", "With spin–orbit coupling a gap in r²SCAN+rVV10 is usually too narrow, so it needn't be nearer the real one than the gap without."], "structure": {"cell": {"a": 7.56, "b": 13.095, "c": 7.688, "beta": 109.1}, "sites": [["Na", "2a", 0, 0, 0], ["Na", "4g", 0, 0.3317, 0], ["Pa", "2d", 0, 0.5, 0.5], ["Ge", "4h", 0, 0.1663, 0.5], ["Te", "4i", 0.2417, 0, 0.7252], ["Te", "8j", 0.2416, 0.3333, 0.7251]], "relaxed_in": "r²SCAN+rVV10", "starting_structure": "a calculated one from the Alexandria database"}, "values": {"sites": {"Na1": {"Vzz_1e21_V_per_m2": -0.165, "asymmetry": 0.09, "isotope": "23Na", "quadrupole_coupling_size_MHz": 0.414, "highest_NQR_line_MHz": 0.207}, "Na2": {"Vzz_1e21_V_per_m2": -0.153, "asymmetry": 0.02, "isotope": "23Na", "quadrupole_coupling_size_MHz": 0.385, "highest_NQR_line_MHz": 0.192}, "Pa": {"Vzz_1e21_V_per_m2": 11.2, "asymmetry": 0.01, "Vzz_axis": "at 57° to its shortest bond (to Te)"}, "Ge": {"Vzz_1e21_V_per_m2": -1.43, "asymmetry": 0.01, "isotope": "73Ge", "quadrupole_coupling_size_MHz": 6.77, "highest_NQR_line_MHz": 1.13}, "Te1": {"Vzz_1e21_V_per_m2": -17.4, "asymmetry": 0.0}, "Te2": {"Vzz_1e21_V_per_m2": -17.0, "asymmetry": 0.01}}}, "ground_state": {"method": "r²SCAN+rVV10", "program": "dft", "energy_above_hull_meV_per_atom": 17, "magnetic_order": "none"}, "run_times": {"this_property": ["r²SCAN+rVV10 single point with electric field gradients (12 atoms, 5×5×5 k-mesh, 800 eV cutoff): 30 s on 16 vCPUs (AMD EPYC)."]}}